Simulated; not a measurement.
{"formula": "NaCa2AtO6", "space_group": "P2_1/c", "property": "relaxed structure and formation energy", "method": {"name": "r²SCAN", "program": "our DFT code", "known_error": "On oxides and halides in our tests, it missed measured formation enthalpies by 0.07 eV per atom and volumes by 1% on average."}, "notes": ["A learned potential took the relaxation's first steps, and DFT finished it. No distortion of lower symmetry was looked for, except any that an order of spins or orbitals brings, so the crystal may be unstable against one.", "The values with spin–orbit coupling rest on a further run, with no atom moved. All the others leave it out. In our tests on six compounds, our DFT code and VASP differed by 0.01 eV per atom on average in the coupling's effect on the formation energy.", "The hull is built from a list of measured and predicted phases of these elements, in the same method. Most of those were relaxed by a learned potential and then loosely by DFT, which in a few left the potential's cell as it was.", "A label such as O1 counts that element's sites, in the structure's order.", "Our list of phases has no other structure of this formula, so none was compared.", "Nearly all the compounds of At from which the hull is built are copies of like elements' compounds, so a missing competing phase is likelier than usual.", "Spin–orbit coupling, left out unless a result names it, is strong in At. In our r²SCAN tests it raised four astatides' formation energies by 0.2 eV per At atom, lowered KAtF₄'s by as much, and narrowed the astatides' gaps by up to 0.9 eV.", "Astatine has no stable isotope, so this crystal is radioactive.", "The gap in r²SCAN is typically 20 to 30% too narrow, by our tests."], "values": {"formation_energy_eV_per_atom": -1.824, "energy_above_hull_meV_per_atom": 0, "band_gap_eV": 2.02, "gap_is_direct": false, "least_direct_gap_eV": 2.13, "density_g_per_cm3": 5.02, "volume_Å3_per_atom": 13.54, "magnetic_order": "none", "formation_energy_with_spin_orbit_eV_per_atom": -1.747, "band_gap_with_spin_orbit_eV": 2.06, "least_direct_gap_with_spin_orbit_eV": 2.17, "dimensions_of_bonding": 3, "is_polar": false, "nearest_neighbours_Å": {"At–O": 1.98, "Na–O": 2.26, "Ca–O": 2.34}, "neighbours": {"Na": "6 O (2 at 2.26, 2 at 2.39 and 2 at 2.42 Å) [NaO₆ octahedron, angles 81 to 99°]", "Ca": "7 O at 2.34 to 2.74 Å [1 more O at 3.21 Å]", "At": "6 O (2 at 1.98, 2 at 1.99 and 2 at 2.00 Å)", "O1": "1 At at 1.98 Å, 1 Na at 2.26 Å and 3 Ca (1 at 2.38 and 2 at 2.74 Å)", "O2": "1 At at 2.00 Å, 2 Ca at 2.35 and 2.52 Å and 1 Na at 2.39 Å", "O3": "1 At at 1.99 Å, 2 Ca at 2.34 and 2.37 Å and 1 Na at 2.42 Å"}, "shortest_distances_of_other_pairs_Å": {"Na–Ca": 3.26, "Ca–Ca": 3.91}, "lowest_mixture_of_other_formulas": [{"formula": "Ca3AtO6", "space_group": "R-3", "share_of_atoms": 0.667, "formation_energy_eV_per_atom": -2.19, "structure_is_by_analogy": true}, {"formula": "Na5AtO6", "space_group": "C2/m", "share_of_atoms": 0.2, "formation_energy_eV_per_atom": -1.361, "structure_is_by_analogy": true}, {"formula": "NaAtO3", "space_group": "Pnma", "share_of_atoms": 0.083, "formation_energy_eV_per_atom": -0.925, "structure_is_by_analogy": true}, {"formula": "O2", "space_group": "C2/m", "share_of_atoms": 0.05, "formation_energy_eV_per_atom": -0.028, "structure_is_from": "the Materials Project"}], "energy_above_that_mixture_meV_per_atom": -13}, "structure": {"cell": {"a": 5.624, "b": 5.911, "c": 9.749, "beta": 123.35}, "sites": [["Na", "2a", 0, 0, 0], ["Ca", "4e", 0.217, 0.0585, 0.7391], ["At", "2d", 0.5, 0, 0.5], ["O", "4e", 0.1648, 0.1797, 0.4526], ["O", "4e", 0.247, 0.7284, 0.4155], ["O", "4e", 0.4042, 0.0718, 0.2755]], "relaxed_in": "r²SCAN", "before_relaxation": {"source": "a guess, made by putting other elements into another crystal's structure, with its cell estimated from like compounds, by learned potentials and a fit to DFT's volumes", "space_group": "P2_1/c", "cell": {"a": 5.648, "b": 5.933, "c": 9.793, "beta": 123.87}, "sites": [["Na", "2a", 0, 0, 0], ["Ca", "4e", 0.2178, 0.0625, 0.7408], ["At", "2d", 0.5, 0, 0.5], ["O", "4e", 0.1594, 0.1844, 0.448], ["O", "4e", 0.2437, 0.7248, 0.4179], ["O", "4e", 0.4004, 0.0669, 0.2709]]}}, "notes_on_the_results": {"notes": ["Through its 6 O, Na shares faces with 2 Ca, edges with 2 Ca, and corners with 4 Ca and 6 At. Through its 7 O, Ca shares a face with 1 Na, edges with 1 Na, 3 Ca and 3 At, and corners with 2 Na, 4 Ca and 1 At. Through its 6 O, At shares edges with 6 Ca, and corners with 6 Na and 2 Ca.", "The formation energy is relative to bcc Na, fcc Ca, solid At₂ (a calculated form, as the solid has never been made) and O₂ molecules.", "The relaxed crystal is itself among the listed phases, one built by analogy with a form of NaCa₂IO₆.", "No moments survive from a start with parallel spins.", "The band gap is indirect, from the zone-boundary point k = (0.5, 0, 0) to Γ. The least direct gap lies at Γ. Here k is in the reciprocal axes of the conventional cell."]}, "run_times": {"relaxation_and_ground_state": ["The learned potential PET-MAD, first guess at the structure, which DFT may not use (20 atoms): 10 s on 4 vCPUs (AMD EPYC).", "Our DFT code, r²SCAN single point, 2 runs (20 atoms): 13 s (24 k-points) and 74 s (36 k-points, spin-polarised) on 4 vCPUs (Intel Xeon).", "Our DFT code, r²SCAN single point (20 atoms, 150 k-points): 15 s on 16 vCPUs (Intel Xeon).", "Our DFT code, r²SCAN relaxation (20 atoms, 36 k-points, 9 steps): 29 s on 16 vCPUs (Intel Xeon).", "Our DFT code, r²SCAN single point with band energies (20 atoms, 36 k-points, bands at 97 k-points): 8 s on 16 vCPUs (AMD EPYC).", "Our DFT code, r²SCAN single point with band energies (20 atoms, 36 k-points, bands at 25 k-points): 39 s on 4 vCPUs (Intel Xeon).", "Our DFT code, r²SCAN+SOC single point with band energies (20 atoms, 24 k-points, bands at 14 k-points): 64 s on 16 vCPUs (Intel Xeon).", "Together these used 40 vCPU-minutes."]}}